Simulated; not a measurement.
{"formula": "Ta6FeAl", "space_group": "Pm-3", "property": "magnetic moments under pressure", "method": {"name": "r²SCAN, from cells of slightly less and more volume with the shape and atoms relaxed, at 0 K", "program": "dft", "known_error": "In our tests of r²SCAN on three strongly magnetic metals, the net moment's fall with pressure was within 12% of the measured one in two of them, but three times too small in YFe₂, and in 29 crystals whose d ln m/d ln V was 1 or more, another meta-GGA found no magnetic order in half, and typically differed by a factor of two in the rest."}, "notes": ["The values leave out spin–orbit coupling.", "The remaining notes are on the crystal's structure and ground state.", "r²SCAN puts the magnetic metals Cr, Fe and Co too low in energy beside many of their compounds, so one that has been made can seem unstable, most of all where that element is among its competing phases.", "r²SCAN can give a metal moments that are too large, or that the real one lacks, and can choose the wrong order."], "structure": {"cell": {"a": 5.13}, "sites": [["Ta", "6f", 0.2463, 0, 0.5], ["Fe", "1a", 0, 0, 0], ["Al", "1b", 0.5, 0.5, 0.5]], "relaxed_in": "r²SCAN", "starting_structure": "a guess, made by putting other elements into a known structure and scaling its cell"}, "values": {"log_moment_slope_with_log_volume": 2.54, "hydrostatic_bulk_modulus_GPa": 187}, "ground_state": {"method": "r²SCAN", "program": "dft", "energy_above_hull_meV_per_atom": 66, "magnetic_order": "antiferromagnetic"}, "notes_on_the_results": {"notes": ["With 2% less and more volume (steps of 0.02 in ln V), and the shape and atoms relaxed, in the same magnetic order, the pressure changes by +3.89 and −3.59 GPa, which is a bulk modulus of 187 GPa.", "The integral of the spin density's size, which is 0.37 μB per atom, changes by −5.27% when squeezed and by +4.87% when stretched, so d ln m/d ln V is 2.54."]}, "run_times": {"this_property": ["r²SCAN relaxation in a fixed cell, 3 runs (16 atoms, 7×7×7 k-mesh, spin-polarised, 3 steps): 25 to 40 s each on 16 vCPUs (Intel Xeon), summing to 1.7 min."]}}